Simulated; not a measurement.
{"property": "capture of carriers at a defect's level", "host": "zinc-blende ZnS", "formula": "ZnS", "space_group": "F-43m", "defect": "N on a site of S", "symbol": "N_S", "level": "(+1/0)", "series": ["Capture at the levels of N_S in zinc-blende ZnS", "Capture at the (+1/0) level of N_S in zinc-blende ZnS, alone and with a neighbouring defect", "Capture at the (+1/0) level of defects on a site of S in zinc-blende ZnS", "Capture at the (+1/0) level of N on an anion's site, in several hosts"], "method": "Every value is calculated by DFT, and not measured, in our plane-wave PAW DFT code. Each is under its method's name: the screened hybrid HSE06; DD-r²SCAN, which is r²SCAN with a share of 1/ε∞ = 0.184 of unscreened exact exchange; the middle-range hybrid HISS; or plain r²SCAN, whose gap is too narrow. The cell has 216 sites, on r²SCAN's lattice, with one mean-value k-point and smooth cutoffs centred on 480 eV (HSE06 and HISS) and 510 eV (DD-r²SCAN and r²SCAN). Each charge's start came from a search of many sites, shapes and spins in r²SCAN and HSE06. HSE06 relaxed those starts. To find two states that a downhill path joins, one charge's structure is then given the other charge and relaxed. Each method relaxed both states at those spins, and followed each along the line through the minima, with closed shells kept unpolarised. Lower electronic states were searched for at both minima's structures, and not at the other points. The points take a looser SCF tolerance than the default, which moved a test's energy by under 0.2 meV. Where the carrier leaves its orbital on the defect, the difference of the two curves is extended as a straight line. Levels have Kumagai and Oba's correction (Phys. Rev. B 89, 195205), and count from that method's own band edges. The ions beyond the cell are added, as a second vibration that a point charge displaces, to the relaxation energies, Huang–Rhys factors, light, barriers and cross-sections. Cross-sections follow Alkauskas, Yan and Van de Walle (Phys. Rev. B 90, 075202), on each method's anharmonic curves. All take HSE06's electron–phonon coupling with the bands within 26 meV of the edge, uncorrected for the cell's charge, and a point charge's Sommerfeld factor at HSE06's harmonic mean mass. That analysis is by our own code. There is no spin–orbit coupling, dispersion term, vibrational entropy or narrowing of the gap by vibrations.", "lab_check": {"result": "This kind missed most of the marks that were set before it was compared with measurements. Only its levels passed. The figures are HSE06's, mostly for Si, Ge and GaN, and no gate oxide or silicon nitride was checked.", "levels": "Passed in HSE06 and DD-r²SCAN, and missed in the other two. 55 of 57 were found, and missed by 0.13 eV on average (10% of the gap), and by up to 0.67. DD-r²SCAN's missed by 0.13, HISS's by 0.18 and r²SCAN's by 0.28. Differences within a host missed by 0.14 eV, which is 90% of their mean size, though those over 0.2 eV had the right sign in 93% of pairs. The only three in oxides (Ga₂O₃ and ZnO) were all about 0.4 eV too shallow (34 to 71% of their depth). HSE06's gaps of GaN and AlN are 8% too narrow, and the other hybrids' 5 to 16% too wide. Oxides' gaps may be further off.", "relaxation_energies": "Missed. 20 were too large by 0.17 eV on average (53% of the measured mean), as an offset and not a factor, and the other hybrids' were larger still. In GaN about 0.07 eV of that comes from how the measured ones are defined. Changes within a host were good to 28%, and those over 0.1 eV had the right sign in 96% of pairs. Ten phonon energies were 37% too low, largely as they leave out the ions beyond the cell.", "light": "Missed. All 16 energies were too low, by 0.45 eV on average (17%; DD-r²SCAN's missed by 12% and HISS's by 11%) and by up to 1.3 in ZnO, though changes over 0.2 eV within a host all had the right sign. Ten widths in GaN were within 11% on average, but their order was unreliable.", "cross_sections": "Missed badly. 30 of 44 got a value. The 16 that release under three times their relaxation energy were off by a median factor of 10, and by up to 10⁵. The other 14 were off by a median factor of about 6,000, and by up to 10¹⁰ or more, nearly all too low, as were all 7 at attractive centres.", "barriers": "Missed. The cross-sections' own had a value for only 11, which missed by 0.02 eV on average, or as much as their size. Of the 16 classical barriers on the curves, 8 were under 0.1 eV, and the rest were 0.12 to 2.3 eV. So a high barrier or a small cross-section here doesn't show that the real capture is slow."}, "known_error": "A random sample, of 69 levels of 25 defects, was repeated in HSE06 in a cell about twice as large, at one k-point. In gaps over 2 eV the levels moved by 0.3% of the gap on average, the relaxation energies by 1.5% of their mean and the barriers by 5% of theirs. In narrower gaps those were 1.3%, 7% and 27%, the last mostly in a few cases. Cross-sections typically moved under twofold, but at worst by over 10⁵ (in Ge). By the later, fuller set of those repeats, about one in nine distances between the minima, and one in seven Huang–Rhys factors, moved by 10% or more. Searching 26 crossings in all coordinates changed their barriers by about 20% of their mean, and lowered 5 by over 0.1 eV. In a small cell, VASP's HSE06 repeated 172 sums of the two relaxation energies to 0.3% of their mean in the wider gaps, and to 0.5% in the narrower. In one more it ended in another electronic state, and was 55% higher. A barrier that rests on an extended curve is rough. Searching 47 defects again, with three times the random moves, found a state that was over 0.1 eV lower at 5 of their 154 stable charges (3%), all in oxides.", "definitions": "Q is the mass-weighted distance along the straight line from the higher charge's minimum (x = 0) to the lower's (x = 1). A charge's relaxation energy is its energy at the other's structure above its own minimum. Its phonon energy is from the cell's curvature along Q about that minimum, and its Huang–Rhys factor counts the phonons in its relaxation. A barrier on the curves is the least classical energy at which the two states meet, with the carrier at its band's edge. Tunnelling or a crossing off the line can make a real activation energy far lower, and a repulsive centre's field adds to it. Marcus's is (released − λ)²/4λ, for the mean relaxation energy λ, where the two are within twofold. A capture is inverted if it releases more than the final charge's relaxation energy. Light's energies are vertical ones, between the level and that band's edge. They're given where they lie in the gap and both charges keep the carrier on the defect, and don't show that it glows. A width is at half height, for a Gaussian. It takes one vibration along the line for all those in the cell, and so is narrower than they would give wherever soft and stiff ones both take part. A cross-section is for direct capture by many phonons alone, into one final structure, and is the coefficient over √(3kT/m), with the density-of-states mass. It leaves out capture through excited or hydrogen-like states, other vibrations, Auger capture and light, so a real one can be far larger. The carrier is taken to be in its band, though many oxides trap holes by themselves. A host's atom between the sites, with an empty site beside it, has sometimes just swung aside by about 1 Å, with its bonds whole. A small v is a vacancy.", "notes_with_values_in_HSE06_unless_they_name_another_method": ["Some of these results are doubtful; see the notes after them."], "band_gap_eV": {"HSE06": 3.38, "DD-r²SCAN": 3.94, "HISS": 3.92, "r²SCAN": 2.71}, "level_above_valence_band_eV": {"HSE06": 0.12, "DD-r²SCAN": 0.1, "HISS": 0.24, "r²SCAN": -0.54}, "distance_between_the_minima_u½Å": {"HSE06": 10.43, "DD-r²SCAN": 10.37, "HISS": 10.28, "r²SCAN": 10.61}, "longest_move_of_an_atom_Å": {"HSE06": 1.0, "DD-r²SCAN": 1.0, "HISS": 1.03, "r²SCAN": 0.97}, "part_of_each_relaxation_energy_from_ions_beyond_the_cell_eV": 0.08, "states": [{"charge": 1, "net_spin_μB": 0, "structure_in_HSE06": "One S lies between the sites, with 1 N at 1.81 Å and 3 Zn at 2.38 Å. One N lies between the sites, with 1 S at 1.81 Å and 3 Zn at 2.00 to 2.04 Å. A 4-fold site of S is empty, 1.03 Å from the S and 2.78 Å from the N. A 4-fold site of S is empty, 2.89 Å from the S and 1.12 Å from the N. The two empty sites are 3.81 Å apart. Those two atoms are 1.81 Å apart.", "relaxation_is_a_rough_one_from_an_extended_curve_in": "HSE06, DD-r²SCAN and r²SCAN", "relaxation_energy_eV": {"HSE06": 0.97, "DD-r²SCAN": 0.9, "HISS": 1.29, "r²SCAN": 0.41}, "phonon_energy_meV": {"HSE06": 45, "DD-r²SCAN": 44, "HISS": 48, "r²SCAN": 40}, "Huang_Rhys_factor": {"HSE06": 22.0, "DD-r²SCAN": 21.0, "HISS": 27.0, "r²SCAN": 10.0}}, {"charge": 0, "net_spin_μB": 1, "structure_in_HSE06": "One N lies 0.36 Å from a 4-fold site of S, with 3 Zn at 1.96 to 1.97 Å.", "relaxation_energy_eV": {"HSE06": 3.25, "DD-r²SCAN": 3.52, "HISS": 3.6, "r²SCAN": 3.24}, "phonon_energy_meV": {"HSE06": 29, "DD-r²SCAN": 30, "HISS": 31, "r²SCAN": 28}, "Huang_Rhys_factor": {"HSE06": 110.0, "DD-r²SCAN": 120.0, "HISS": 120.0, "r²SCAN": 120.0}}], "electron_capture": {"reaction": "N_S(+1) + e⁻ → N_S(0)", "centre": "attractive", "energy_released_eV": {"HSE06": 3.26, "DD-r²SCAN": 3.84, "HISS": 3.68, "r²SCAN": 3.25}, "barrier_rests_on_an_extended_curve_in": "HSE06, HISS and r²SCAN", "barrier_on_the_curves_eV": {"HSE06": 0.01, "HISS": 0.0, "r²SCAN": 0.0}, "emitted_light_eV": {"DD-r²SCAN": 0.32, "HISS": 0.08}, "its_width_at_0_K_eV": {"DD-r²SCAN": 0.23}, "no_cross_section": "No usable electron–phonon coupling was obtained."}, "hole_capture": {"reaction": "N_S(0) + h⁺ → N_S(+1)", "centre": "neutral", "energy_released_eV": {"HSE06": 0.12, "DD-r²SCAN": 0.1, "HISS": 0.24, "r²SCAN": -0.54}, "absorbed_light_that_frees_the_carrier_eV": {"HSE06": 3.36, "DD-r²SCAN": 3.62, "HISS": 3.84, "r²SCAN": 2.7}, "doubts_on_the_cross_section": "The coupling was taken at a minimum beyond the stretch over which the curves follow one orbital, so it may be another orbital's.", "direct_multiphonon_cross_section_at_300_K_cm²": {"HSE06": "under 1e-24", "DD-r²SCAN": "under 1e-24", "HISS": "under 1e-24", "r²SCAN": "under 1e-24"}, "in_HSE06": {"coupling_eV_per_u½Å": 0.013, "coupling_taken_at": "N_S(+1)", "Sommerfeld_factor_at_300_K": 1.0}}, "agreement_between_methods": {"the_level_lies": {"in the gap's lower half": "HSE06, DD-r²SCAN and HISS", "outside the gap": "r²SCAN"}, "the_lower_barrier_on_the_curves_is": {"the electron's": "HSE06, DD-r²SCAN, HISS and r²SCAN"}, "the_electron's_capture_is": {"inverted": "HSE06, DD-r²SCAN, HISS and r²SCAN"}, "the_hole's_capture_is": {"not inverted": "HSE06, DD-r²SCAN, HISS and r²SCAN"}, "range_of_λ_among_the_hybrids_as_percent_of_its_mean": 15}, "atoms_in_HSE06": {"orbital_that_takes_the_carrier": "By Löwdin's projections at x = 0.44 and one k-point, which can make like atoms differ, it has 52% on N1 (mostly p) and 28% on S1 (mostly p), and 1% on the half of the atoms that is furthest from the defect.", "bonds_and_near_distances_that_change_most_Å_from_+1_to_0": ["S1–N1 1.806 → 3.488", "Zn6–S1 3.820 → 2.329", "Zn1–S3 2.281 → 2.384", "S4–Zn1 2.281 → 2.384", "Zn6–S5 2.258 → 2.344", "S6–Zn6 2.252 → 2.335"], "columns": "atom | place at x = 0, in Å from the defect's middle | move to x = 1, in Å | moments at x = 0 and 1, in μB | Bader charges likewise", "nearest_atoms": ["S1 | 0.21 -0.66 -0.66 | -0.40 -0.65 -0.65 | 0.00 0.02 | -0.35 -0.97", "N1 | 0.17 0.62 0.62 | -0.16 0.54 0.54 | 0.00 0.77 | -1.26 -1.14", "Zn1 | -1.76 0.28 0.28 | 0.41 -0.12 -0.12 | 0.00 0.03 | 1.01 1.03", "Zn4 | 1.30 0.15 -2.62 | -0.14 -0.14 -0.05 | 0.00 0.00 | 0.96 0.98", "Zn5 | 1.30 -2.62 0.15 | -0.13 -0.05 -0.14 | 0.00 0.00 | 0.96 0.97", "Zn6 | -1.83 -2.94 -2.94 | 0.30 0.29 0.29 | 0.00 0.00 | 0.96 0.98", "Zn7 | -1.88 3.03 3.03 | 0.14 -0.12 -0.12 | 0.00 0.03 | 0.95 0.97", "S2 | 2.73 -1.36 1.42 | -0.26 0.06 -0.06 | 0.00 0.02 | -0.97 -0.97", "S3 | -2.94 1.42 -1.31 | 0.10 -0.07 0.03 | 0.00 0.00 | -0.97 -0.98", "S4 | -2.94 -1.31 1.42 | 0.10 0.03 -0.07 | 0.00 0.00 | -0.97 -0.98", "S5 | -0.17 -4.02 -4.02 | -0.03 0.00 0.00 | 0.00 0.00 | -0.97 -0.98", "S6 | -2.90 -1.28 -4.02 | 0.02 -0.05 0.01 | 0.00 0.00 | -0.97 -0.98"]}, "curves_in_HSE06": {"columns": "x | Q in u½Å | the cell's energy in eV above its own minimum, of N_S(+1) | of N_S(0). Brackets mark a point that the curve leaves out, as one charge's electrons are changing their state there or before it, and a dash one that wasn't obtained.", "points": ["-0.25 | -2.59 | 2.677 | –", "-0.20 | -2.09 | 1.458 | –", "-0.14 | -1.50 | 0.625 | (3.965)", "-0.11 | -1.15 | 0.326 | (3.657)", "0.00 | 0.00 | 0.000 | (3.162)", "0.11 | 1.16 | 0.170 | 2.822", "0.22 | 2.32 | 0.495 | 2.411", "0.33 | 3.48 | 0.815 | 1.969", "0.44 | 4.64 | 1.047 | 1.531", "0.56 | 5.80 | 1.153 | 1.103", "0.67 | 6.96 | 1.131 | 0.702", "0.78 | 8.12 | 1.020 | 0.356", "0.89 | 9.27 | 0.895 | 0.103", "1.00 | 10.43 | (0.855) | 0.000", "1.30 | 13.52 | (2.325) | 1.462", "1.37 | 14.29 | (3.516) | 2.675"]}, "host_crystal": {"primitive_cell_Å": ["2.6951 -2.6951 0.0000", "-2.6951 0.0000 -2.6951", "2.6951 2.6951 0.0000"], "supercell_matrix": [[-3, 0, 3], [-3, 0, -3], [-3, -6, -3]], "nearest_image_Å": 16.2, "means_over_directions_in_r²SCAN": {"optical_permittivity": 5.43, "static_permittivity": 8.53, "mean_longitudinal_optical_phonon_meV": 42}, "masses_of_one_band_and_valley_in_HSE06": {"electron": {"density_of_states": 0.2, "harmonic_mean": 0.2}, "hole": {"density_of_states": 1.0, "harmonic_mean": 0.39}}}, "notes_on_the_results": {"notes_with_values_in_HSE06_unless_they_name_another_method": ["In N_S(+1), N has left its site.", "At the other charge's structure N_S(+1) has a lower electronic state than the one whose values are given: by 0.81 eV in HISS (net spin 2 μB).", "In HSE06, HISS and r²SCAN the carrier changes its orbital on the defect between the minima. The curves keep to one orbital, so barriers beyond that change are less sure.", "In HSE06, DD-r²SCAN, HISS and r²SCAN a curve has a hump between the minima, so the straight line is a poor path, and its barriers, phonon energies and cross-sections may be far off.", "In DD-r²SCAN the carrier moves to other atoms on the way to the conduction band, and the curves follow it. Its first orbital might give a lower barrier.", "In r²SCAN the level lies outside the gap, so one of the two charges would give up its carrier to a band."]}, "run_times": ["HSE06 relaxation and search for lower electronic states in our DFT code, 3 runs (216 atoms): 39 to 64 s each on one H100.", "HSE06 in our DFT code: both charges' relaxations, the points of both curves, and the searches for lower electronic states (216 atoms): 548 s on one H100.", "HSE06 relaxation of the perfect supercell, and band edges in the primitive cell, in our DFT code (216 atoms): 15 s on one H100.", "HSE06 electron–phonon couplings with the band edges in our DFT code (216 atoms): 161 s on one H100.", "DD-r²SCAN in our DFT code: both charges' relaxations, the points of both curves, and the searches for lower electronic states (216 atoms): 714 s on one H100.", "DD-r²SCAN relaxation of the perfect supercell, and band edges in the primitive cell, in our DFT code (216 atoms): 18 s on one H100.", "HISS in our DFT code: both charges' relaxations, the points of both curves, and the searches for lower electronic states (216 atoms): 648 s on one H100.", "HISS relaxation of the perfect supercell, and band edges in the primitive cell, in our DFT code (216 atoms): 25 s on one H100.", "r²SCAN in our DFT code: both charges' relaxations, the points of both curves, and the searches for lower electronic states (216 atoms): 3,665 s on 32 vCPUs (Intel Xeon 6975P-C).", "r²SCAN relaxation of the perfect supercell, and band edges in the primitive cell, in our DFT code (216 atoms): 54 s on 32 vCPUs (AMD EPYC 9755)."]}